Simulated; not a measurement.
{"formula": "K2B4O5(OH)4·H2O", "space_group": "P-1", "property": "band gap", "method": {"name": "HSE06, without phonons or spin–orbit coupling, but for the values that name the coupling", "program": "dft"}, "notes": ["Coordinates of k are in the reciprocal axes of the conventional cell."], "structure": {"cell": {"a": 7.136, "b": 7.817, "c": 8.952, "alpha": 68.41, "beta": 87.21, "gamma": 74.48}, "sites": [["K", "2i", 0.0923, 0.1206, 0.2012], ["K", "2i", 0.2058, 0.5947, 0.1979], ["H", "2i", 0.0989, 0.7661, 0.505], ["H", "2i", 0.3502, 0.6601, 0.8337], ["H", "2i", 0.3676, 0.9196, 0.0624], ["H", "2i", 0.3662, 0.6426, 0.5208], ["H", "2i", 0.4415, 0.2219, 0.3579], ["H", "2i", 0.4933, 0.1082, 0.2395], ["B", "2i", 0.1528, 0.2332, 0.5693], ["B", "2i", 0.2616, 0.1152, 0.8528], ["B", "2i", 0.2917, 0.4335, 0.8254], ["B", "2i", 0.4625, 0.2655, 0.6496], ["O", "2i", 0.0202, 0.2624, 0.4482], ["O", "2i", 0.1171, 0.1437, 0.7257], ["O", "2i", 0.2047, 0.2902, 0.8969], ["O", "2i", 0.2561, 0.9469, 0.9896], ["O", "2i", 0.2586, 0.582, 0.8804], ["O", "2i", 0.3137, 0.2974, 0.5229], ["O", "2i", 0.3475, 0.7518, 0.4183], ["O", "2i", 0.4123, 0.4344, 0.7007], ["O", "2i", 0.4577, 0.0978, 0.7891], ["O", "2i", 0.4556, 0.2373, 0.2453]], "relaxed_in": "r²SCAN", "starting_structure": "a measured one from the Crystallography Open Database"}, "values": {"band_gap_eV": 7.1, "gap_type": "indirect", "valence_top_at": "zone-boundary point k = (0.5, 0, 0)", "conduction_bottom_at": "Γ", "least_direct_gap_eV": 7.15, "least_direct_gap_at": "Γ", "band_gap_with_spin_orbit_eV": 7.1}, "ground_state": {"method": "r²SCAN", "program": "dft", "energy_above_hull_meV_per_atom": 0, "band_gap_eV": 5.92, "magnetic_order": "none"}, "notes_on_the_results": {"notes": ["Spin–orbit coupling doesn't change the gap in r²SCAN on this structure, and so is taken not to change HSE06's."], "on_the_method": {"known_error": "In our tests on 19 crystals other than halides to which it gave over 6 eV, HSE06 missed the measured gap, mostly an edge of absorption, by 0.65 eV on average, and was usually too narrow."}}, "run_times": {"this_property": ["HSE06 single point with band energies (44 atoms, 12 k-points, bands at 7 k-points): 44 s on 16 vCPUs (AMD EPYC).", "r²SCAN+SOC single point with band energies (44 atoms, 24 k-points, with a search for the band edges over many further k-points): 32 s on 16 vCPUs (AMD EPYC).", "Together these used 20 vCPU-minutes.", "Of these, the runs added for a study of the band edges with spin–orbit coupling (methods run: r²SCAN+SOC) used 8.5 vCPU-minutes.", "A calculation may also rest on runs that weren't added for it."]}}